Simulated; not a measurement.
{"formula": "Sr3Ni2Zn2P4", "space_group": "P-3m1", "property": "orbital make-up of the electronic states", "method": {"name": "r²SCAN, with Löwdin's projections of the states", "program": "our DFT code", "known_error": "In our tests on 61 crystals, our DFT code and VASP agreed within 0.05 eV on a centre and 1 point on a share nine times in ten, but another choice of orbitals often changes a share by 10 to 60% of itself, and typically moves a centre by 0.1 eV, or by 0.3 for an early metal's d and 0.7 for a metal's p."}, "notes": ["Our DFT code projects the states on free atoms' orbitals, made orthogonal by Löwdin's method, and our own script averages over energy, so counts and shares are approximate.", "A shell's centre is the mean energy of the middle 80% of its filled states, over all its element's atoms, and its marks are the means around their 10% and 90% points. Its count includes its share of the bonds, so a formally empty shell has one too.", "In our tests against measurement (in arXiv:1505.05245 and arXiv:2007.11150), r²SCAN put the d states of Zn and Cd 1.6 to 3.2 eV too high.", "Energies are from the Fermi level, and states are counted down to −12 eV, or −17 for Zn 3d and P 3p. A shell may have gaps between its marks, so its centre is a mean and needn't be a level. Weight in a distant band can pull a mark far out, and the centre too.", "Densities of states are of both spins, and are converged to about 5%, except beside narrow peaks and in dips. Those at the Fermi level are averaged over about 0.1 eV, so beside a steep edge they take in its tail.", "The rest of the states lies in shells that aren't named, such as most elements' outer s, or in no orbital, as between the atoms. Most metals' empty p shells aren't projected on, so their neighbours' counts and shares take in part of that weight.", "The empty d shell of Sr is projected on for the shares, and not for the counts.", "The d shell of Sr is wide enough to take in part of the neighbours' states, so its weight at the Fermi level can be too high."], "caution": "The crystal's structure or ground state is in some doubt; see the notes after the results.", "values": {"filled_shells": {"Ni 3d": {"electrons_per_atom": 9.0, "centre_eV": -1.45, "lower_mark_eV": -3.2, "upper_mark_eV": -0.5}, "Zn 3d": {"electrons_per_atom": 10.0, "centre_eV": -7.2, "lower_mark_eV": -7.5, "upper_mark_eV": -6.7}, "P 3p": {"electrons_per_atom": 4.6, "centre_eV": -2.82, "lower_mark_eV": -5.0, "upper_mark_eV": -0.7}}, "states_at_the_fermi_level_per_eV_per_atom": 0.39, "mean_states_per_eV_per_atom_in_ranges_from_the_fermi_level": {"−1.5 to 0 eV": 1.02, "−0.3 to 0 eV": 0.62, "0 to 0.3 eV": 0.24, "0 to 1.5 eV": 0.18}, "shares_at_the_fermi_level_percent": {"Ni 3d": 56, "P 3p": 27, "Sr 4d": 11, "the rest": 6}, "states_at_the_fermi_level_per_eV_per_atom_of_its_element": {"Sr 4d": 0.16, "Ni 3d": 1.2, "Zn 3d": 0.002, "P 3p": 0.29}}, "structure": {"cell": {"a": 3.979, "c": 16.094}, "sites": [["Sr", "1a", 0, 0, 0], ["Sr", "2c", 0, 0, 0.2761], ["Ni", "2d", "1/3", "2/3", 0.138], ["Zn", "2d", "1/3", "2/3", 0.557], ["P", "2d", "1/3", "2/3", 0.3999], ["P", "2d", "1/3", "2/3", 0.8614]], "relaxed_in": "r²SCAN", "starting_structure": "a calculated one from the Alexandria database"}, "ground_state": {"method": "r²SCAN", "program": "our DFT code", "energy_above_hull_meV_per_atom": 52, "magnetic_order": "ferromagnetic", "kind_of_order_is_decided_in_this_method": false}, "notes_on_the_results": {"notes": ["Within 1.5 eV of the Fermi level the density of states, per eV and atom and averaged over about 0.1 eV, is highest (2.11) at −1.25 eV. It stays above half of that from −1.73 to −1.02 eV, which reaches beyond those 1.5 eV. Within 1.5 eV of the Fermi level it is lowest (0.10) at +0.75 eV.", "The remaining notes are on the crystal's structure and ground state.", "The magnetic order is undecided, since the lowest states are too close to rank with confidence. DFT often gives a metal weak moments that the real one lacks, so this one's may not be real."]}, "run_times": {"this_property": ["Our DFT code, r²SCAN single point with density of states, 4 runs (11 atoms, 1,444-point k-mesh for the density of states, spin-polarised): from 45 s (300 k-points) to 79 s (1,024 k-points) on 16 vCPUs (AMD EPYC), summing to 4.1 min.", "Of these, the runs added for the analysis of the shells (methods run: r²SCAN) used 32 vCPU-minutes.", "Of these, the runs added for the analysis of the Fermi level (methods run: r²SCAN) used 33 vCPU-minutes.", "A calculation may also rest on runs that weren't added for it."]}}